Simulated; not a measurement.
{"formula": "CuAlSe2", "space_group": "I-42d", "property": "relaxed structure and ground state", "method": {"name": "PBE0", "program": "dft", "in_general": "The crystal is relaxed with density functional theory in a plane-wave PAW code, using PBE0, a hybrid functional with a quarter of exact exchange, with spin. DFT starts from a learned potential's guess (PET-MAD or PET-OMat) where that lies near the starting structure, and from the starting structure too where the guess goes far. A few collinear magnetic orders are tried wherever a moment survives, and the relaxation keeps the starting symmetry unless such an order lowers it. All this is at 0 K, for perfectly ordered crystals, without zero-point energy, spin–orbit coupling, a Hubbard U or long-range dispersion forces. Here r²SCAN relaxes each crystal first and searches its magnetic orders. PBE0 then relaxes it again on a coarser k-mesh, and its energy is corrected to the usual mesh by the change that r²SCAN shows between the two. In HSE06, where we tested it, that leaves an error of about 2 meV per atom in an insulator, and up to 20 in a metal. Where both functionals give a crystal no moments and a gap of over 0.15 eV, and r²SCAN shows that the coarser mesh displaces its structure, that is corrected in the same way."}, "values": {"volume_Å3_per_atom": 21.9, "density_g_per_cm3": 4.71, "formation_energy_eV_per_atom": -0.825, "band_gap_eV": 2.93, "least_direct_gap_eV": 2.93, "magnetic_order": "none"}, "structure": {"cell": {"a": 5.634, "c": 11.039}, "sites": [["Cu", "4a", 0, 0, 0], ["Al", "4b", 0, 0, 0.5], ["Se", "8d", 0.2569, 0.25, 0.125]], "relaxed_in": "PBE0", "starting_structure": "a measured one from the Crystallography Open Database", "before_relaxation": {"space_group": "I-42d", "cell": {"a": 5.617, "c": 10.922}, "sites": [["Cu", "4a", 0, 0, 0], ["Al", "4b", 0, 0, 0.5], ["Se", "8d", 0.26, 0.25, 0.125]]}}, "measured": ["Measured at an unlisted temperature: a = 5.617 Å and c = 10.922 Å (Hahn et al., Zeitschrift für anorganische und allgemeine Chemie 271, 153, 1953; COD 1542202). The relaxed volume is 1.7% larger. In the measured cell, the relaxed fractional coordinates put every atom within 0.02 Å of its measured place."], "notes_on_the_results": {"notes": ["Relaxed CuAlSe₂: space group I-42d, 8 atoms in the primitive cell, 21.90 Å³ per atom, 4.71 g/cm³", "Neighbours: Cu has 4 Se at 2.45 Å [CuSe₄ tetrahedron]. Al has 4 Se at 2.40 Å [AlSe₄ tetrahedron]. Se has 2 Al at 2.40 Å and 2 Cu at 2.45 Å. The shortest Cu–Cu distance is 3.94 Å, Cu–Al 3.94 Å and Al–Al 3.94 Å.", "Formation energy: −0.825 eV per atom, from fcc Cu (space group Fm-3m), fcc Al (space group Fm-3m) and trigonal Se (space group P3_121).", "Magnetism: no moments.", "r²SCAN had relaxed the crystal to 21.61 Å³ per atom.", "Band gap (PBE0): 2.93 eV, direct, at Γ. On this structure r²SCAN's gap is 1.48 eV, and direct."]}, "run_times": {"this_calculation": ["r²SCAN single point, 4 runs (8 atoms): from 6 s (245 k-points) to 18 s (32 k-points) on 4 vCPUs, summing to 44 s.", "r²SCAN relaxation (8 atoms, 75 k-points, 4 steps): 11 s on 4 vCPUs (Intel Xeon Platinum 8488C).", "PBE0 relaxation (8 atoms, 32 k-points, 5 steps): 22 s on 16 vCPUs (AMD EPYC).", "r²SCAN single point with band energies, 2 runs (8 atoms, 75 k-points): 8 s (bands at 38 k-points) and 9 s (bands at 3 k-points) on 4 vCPUs.", "PBE0 single point with band energies (8 atoms, 5×5×5 k-mesh, bands at 1 k-point): 37 s on 16 vCPUs (AMD EPYC).", "Together these used 21 vCPU-minutes."]}}